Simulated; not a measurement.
{"formula": "Y2NiGa12", "space_group": "P4/nbm", "property": "plasma frequency and Fermi velocity", "method": {"name": "r²SCAN", "program": "The DFT code and BoltzTraP2 26.3.1", "known_error": "In our tests on 28 metals, its plasma frequencies missed the measured ones by 13% in the median and were mostly too high, most of all in the magnets Fe and FeSn, at 1.7 and 2.6 times the measured."}, "notes": ["BoltzTraP2 interpolated the bands from 693 irreducible k-points. The sums over the Fermi surface are at 300 K, without spin–orbit coupling. The plasma frequency is Drude's, unscreened. All electrons are taken to have one mean free path λ, which isn't calculated. Correlations that make electrons heavier are left out."], "values": {"plasma_frequency_eV": 3.97, "rms_fermi_velocity_1e5_m_per_s": 7.09, "resistivity_times_mean_free_path_1e-16_ohm_m2": 25.5, "lowest_plasma_frequency_eV": 2.43, "highest_plasma_frequency_eV": 4.55, "resistivity_times_mean_free_path_along_best_axis_1e-16_ohm_m2": 20.1, "resistivity_times_mean_free_path_along_worst_axis_1e-16_ohm_m2": 54.8}, "structure": {"origin_choice": 2, "cell": {"a": 5.957, "c": 15.162}, "sites": [["Y", "4h", 0.75, 0.25, 0.2425], ["Ni", "2c", 0.75, 0.25, 0], ["Ga", "4g", 0.25, 0.25, 0.1849], ["Ga", "4g", 0.25, 0.25, 0.3433], ["Ga", "8m", 0.0003, 0.9997, 0.0847], ["Ga", "8m", 0.0823, 0.9177, 0.5703]], "relaxed_in": "r²SCAN", "starting_structure": "a calculated one from the Alexandria database"}, "ground_state": {"method": "r²SCAN", "program": "dft", "energy_above_hull_meV_per_atom": 0, "magnetic_order": "none"}, "notes_on_the_results": {"notes": ["The plasma frequency is 4.55 eV in the ab plane and 2.43 along c, with a root mean square of 3.97. On their own k-mesh, these sums have 0.22 states per eV and atom at the Fermi level.", "The resistivity times λ is 20.1 × 10⁻¹⁶ Ω m² in the ab plane and 54.8 along c, with a harmonic mean of 25.5."]}, "run_times": {"this_property": ["r²SCAN single point with band energies, 9 runs (30 atoms, 100 k-points): from 10 s (bands at 24 k-points) to 3.7 min (bands at 320 k-points) on 16 vCPUs, summing to 14 min.", "BoltzTraP2, band interpolation and Boltzmann transport, 5 runs (30 atoms, 10 bands): from 3 s (24 irreducible k-points) to 9 s (693 irreducible k-points) on 4 vCPUs (AMD EPYC), summing to 26 s.", "Together these used 3.9 vCPU-hours."]}}